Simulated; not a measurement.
{"stack_from_the_bottom_up": "Si-terminated NiSi2(111) | about 10 Å of melt-quenched TaN | Si-terminated NiSi2(111)", "subject": "The electrical resistance and the adhesion of a thin melt-quenched film between two conductors, as at the floor of a via in a chip's wiring.", "series": ["Conductors on both sides of about 10 Å of melt-quenched TaN (what changes is the conductor)", "Liners between two crystals of Si-terminated NiSi2(111) (what changes is the liner, which is one sheet, a film of about 1 nm, or a few such films)"], "method": {"structure": "Plane-wave PAW r²SCAN in our DFT code, at 0 K, with a smooth cutoff centred on 510 eV and no spin–orbit coupling. The slab has 206 atoms and 75 Å², with vacuum beyond it and a dipole correction. Its crystals share one plane lattice, at which each bulk was relaxed along the normal. Each lead's outer planes keep that bulk's spacing, and the upper ones move as one block. The rest was relaxed with 12 k-points in the plane and 0.2 eV of Gaussian smearing, without spin.", "search": "The film's atoms were placed at random and heated to 5250 K between frozen leads, at a chosen density, on the learned potential PET-MAD-XS. It was cooled at once or within up to 7 ps (with every mass set to 40 u), and then briefly warmed to 700 K with the leads and its thickness free. Of 45 such quenches, PET-MAD picked the lowest that kept both leads whole and were nowhere much ordered, or else the least ordered. r²SCAN relaxed 3, which can order one further, and its lowest is given. So they're small samples of a very fast quench, chosen against order, and neither the film's lowest form nor a deposited film.", "resistance": "Landauer transmission at zero bias between two semi-infinite perfect crystals, from plane-wave PAW DFT in our DFT code, in r²SCAN, PBEsol and LAK (the meta-GGA of Lebeda, Aschebrock and Kümmel), all on one structure. The junction's potential comes from a slab of 314 atoms, with about 15 Å or more of each crystal, k-points that span 38 Å or more, a Gaussian smearing of 0.1 eV and no search for lower electronic states. Each crystal's potential comes from a bulk run of its own. The plane waves fade out smoothly around 510 eV in r²SCAN, 480 eV in PBEsol and 570 eV in LAK. The conductance per area, G, is averaged over the electrons' energies at 300 K, with the atoms at rest, and is summed over 72 inequivalent k-points in r²SCAN, on a fixed mesh of 14×10. With G₁ and G₂ the perfect crystals' ballistic conductances, the specific resistance is 1/G − (1/G₁ + 1/G₂)/2, a formula that takes the arriving electrons' directions to be randomised. 1 fΩ m² is 10⁻¹⁵ Ω m².", "adhesion": "The stack is parted at the weakest rigid cut that was found, which may run through the film, along one of its faces or just inside a lead. The rigid work of separation leaves each half's atoms as they were. The potentials ranked 82 partings, and r²SCAN their best 3. The relaxed work is the same cut's, and is lowered by any energy that the quenched film frees by rearranging, so that cut or another may relax to much less. The whole film is also parted rigidly from each lead, which strips off any of its light atoms that have bonded to that lead, and can leave one with no neighbour. Each half keeps the stack's plane lattice, and for the relaxed work was shaken and relaxed by r²SCAN, with no search for reconstructions. The energies are single points with 24 k-points and 0.15 eV of smearing, extrapolated to none, each with a search for lower electronic states, which tries other magnetic orders in r²SCAN only. PBEsol and RPBE use r²SCAN's structures, scaled evenly to their own mean volume of the two leads."}, "checks_and_errors": {"resistance": "This method missed its lab check. On sharp joins of 27 pairs of elemental metals, the main method differed from the resistances measured in cold, mostly sputtered multilayers by a factor of 1.8 on average, with 16 too high, and several off by over threefold. A magnet counted by a quarter of the sum of its two spins' resistances. Without the 4 pairs that mix most in those samples the mean factor was 1.6. Where two pairs' measurements differ by over 75%, it ordered them rightly 83% of the time. Through a layer of h-BN it was many orders of magnitude under the one measurement, whose transferred sheet may not have been in clean contact. We found no usable measurement for a conducting liner, a residue or a compound's join. As a second code, SIESTA with TBtrans repeated 88 of our smaller junctions in PBEsol, on the same structures and by the same formula. Of those, 53 had a liner or residue, and 81 were drawn at random. It gave no result on 2 more. It hadn't finished 2 more. Our DFT code's whole resistance differed from SIESTA's by a median 1.9%, and by at most 17%.", "adhesion": "Works of adhesion missed our lab check, on 12 similar pairs, nearly all with Cu. Clean cells at 0 K differed from the measurements, most of which were made hot, by 99% of their size on average (10 too high).", "our_tests_of_these_stacks": "In 12 stacks without a quenched film, longer leads with refined k-points moved the resistance by under 4%, but by 9% through graphene, and in eight denser k-points moved the work by under 1%. The other samples show how much the arrangement matters. No wider repeat or slower quench was tried.", "limits": "Each sample is one small periodic patch, whose atoms are at rest. Semilocal functionals can make an oxide or a nitride conduct too well."}, "layers_in_r²SCAN": {"lower NiSi2": {"crystal": "fluorite", "surface_cells": 6, "principal_strains_in_the_plane_percent": [0.0, 0.0], "strain_along_the_normal_percent": 0.0}, "TaN": {"atoms": {"Ta": 31, "N": 31}, "atoms_per_nm2": 82.3, "range_of_their_heights_A": 9.13}, "upper NiSi2": {"crystal": "fluorite", "surface_cells": 6, "principal_strains_in_the_plane_percent": [0.0, 0.0], "strain_along_the_normal_percent": 0.0, "least_angle_between_its_closest_rows_and_those_of_the_crystal_below_deg": 0, "orientation": "the lower lead's, turned by 180° about the normal"}}, "resistance": {"by_method": {"r²SCAN": {"specific_resistance_fOhm_m2": 9.45, "conductance_per_fOhm_m2": 0.08915, "perfect_crystal's_ballistic_conductance_per_fOhm_m2": 0.567, "percent_of_channels_reflected": 84.3, "change_in_the_resistance_on_every_other_k_point_percent": 4.9}, "PBEsol": {"specific_resistance_fOhm_m2": 8.31, "conductance_per_fOhm_m2": 0.1006, "perfect_crystal's_ballistic_conductance_per_fOhm_m2": 0.612, "percent_of_channels_reflected": 83.6, "program's_estimate_of_the_k_sum's_error_in_the_conductance_percent": 0.9}, "LAK": {"specific_resistance_fOhm_m2": 10.4, "conductance_per_fOhm_m2": 0.08205, "perfect_crystal's_ballistic_conductance_per_fOhm_m2": 0.546, "percent_of_channels_reflected": 85.0, "change_in_the_resistance_on_every_other_k_point_percent": 0.7}}, "range_across_methods_as_percent_of_their_mean": 21.8, "what_it_adds_to_a_via_of_10_by_10_nm_in_r²SCAN_ohm": 94.5}, "adhesion": {"the weakest cut": {"rigid_work_of_separation_J_m2": {"r²SCAN": 2.64, "PBEsol": 2.78, "RPBE": 2.02}, "relaxed_work_of_separation_J_m2": {"r²SCAN": 2.33, "PBEsol": 2.49, "RPBE": 1.76}, "where": "The cut leaves the film whole, and tears 12 Si + 6 Ni from the upper lead.", "work_functions_of_the_relaxed_faces_in_r²SCAN_eV": {"lower half": 4.76, "upper half": 4.58}}, "lower NiSi2 | TaN": {"rigid_work_of_parting_the_whole_film_from_that_lead_J_m2": {"r²SCAN": 3.48, "PBEsol": 3.62, "RPBE": 2.9}}, "TaN | upper NiSi2": {"rigid_work_of_parting_the_whole_film_from_that_lead_J_m2": {"r²SCAN": 3.16, "PBEsol": 3.34, "RPBE": 2.58}}}, "other_samples": [{"upper_lead's_orientation": "turned by 180° about the normal from the given form's", "r²SCAN_energy_over_the_given_form_J_m2": 0.147, "r²SCAN_specific_resistance_fOhm_m2": 8.35, "r²SCAN_rigid_work_of_separation_J_m2": 2.63, "r²SCAN_relaxed_work_of_separation_J_m2": 2.39, "notes": ["The film is disordered, apart from any layering.", "The cut leaves the film whole, and tears 12 Si + 6 Ni from the lower lead.", "As the halves relaxed, none of the film's 62 atoms moved by over 0.5 Å, and the furthest went 0.1 Å."]}, {"upper_lead's_orientation": "turned by 180° about the normal from the given form's", "r²SCAN_energy_over_the_given_form_J_m2": 0.341, "r²SCAN_specific_resistance_fOhm_m2": 11.3, "r²SCAN_rigid_work_of_separation_J_m2": 2.63, "r²SCAN_relaxed_work_of_separation_J_m2": 2.32, "notes": ["The film is disordered, apart from any layering.", "The cut leaves the film whole, and tears 12 Si + 6 Ni from the lower lead.", "As the halves relaxed, none of the film's 62 atoms moved by over 0.5 Å, and the furthest went 0.2 Å."]}], "with_copper_for_comparison": {"Cu(111) | about 10 Å of melt-quenched TaN | Cu(111)": {"specific_resistance_fOhm_m2": {"r²SCAN": 3.24, "PBEsol": 3.06, "LAK": 3.36}, "rigid_work_of_separation_J_m2": {"r²SCAN": 2.69, "PBEsol": 2.88, "RPBE": 2.06}, "notes": ["The cut parts the whole film cleanly from the upper lead."]}}, "bonds_and_charges_in_r²SCAN": {"TaN": {"its_atoms": {"Ta": {"atoms": 31, "mean_bader_charge_e": 1.77}, "N": {"atoms": 31, "mean_bader_charge_e": -1.69}}, "their_neighbours": {"N-N": {"shortest_A": 2.54}, "N-Si": {"shortest_A": 1.79, "within_2.18_A": {"for_each_atom": 0.1, "mean_A": 1.84}}, "N-Ni": {"shortest_A": 3.18}, "N-Ta": {"shortest_A": 1.88, "within_2.59_A": {"for_each_atom": 4.5, "mean_A": 2.16}}, "Ta-N": {"shortest_A": 1.88, "within_2.59_A": {"for_each_atom": 4.5, "mean_A": 2.16}}, "Ta-Si": {"shortest_A": 2.51, "within_3.07_A": {"for_each_atom": 0.9, "mean_A": 2.78}}, "Ta-Ni": {"shortest_A": 2.69, "within_3.3_A": {"for_each_atom": 0.4, "mean_A": 2.86}}, "Ta-Ta": {"shortest_A": 2.6, "within_3.48_A": {"for_each_atom": 7.4, "mean_A": 3.12}}}, "the_leads'_atoms_that_it_touches_beyond_that_range": {"Si": {"atoms": 13, "mean_bader_charge_e": 0.24}, "Ni": {"atoms": 11, "mean_bader_charge_e": -0.96}}}, "the leads' deeper relaxed planes": {"lower NiSi2": {"Si": {"atoms": 17, "mean_bader_charge_e": 0.52}, "Ni": {"atoms": 6, "mean_bader_charge_e": -1.01}}, "upper NiSi2": {"Si": {"atoms": 18, "mean_bader_charge_e": 0.51}, "Ni": {"atoms": 6, "mean_bader_charge_e": -1.0}}}, "net_bader_charge_e_per_nm2": {"lower NiSi2": -3.2, "TaN": 3.3, "upper NiSi2": 0.0}}, "notes": ["The film is disordered, apart from any layering: in its most ordered slice of 16 heavy atoms, the strongest Bragg peak off the normal has 0.83 of a lattice's amplitude, against 0.69 for random places.", "Of its 31 N atoms, the lower lead bonds to none and the upper to 3.", "As the halves relaxed, none of the film's 62 atoms moved by over 0.5 Å, and the furthest went 0.1 Å."], "structure": {"about": "The relaxed slab. Its first 36 atoms and its next 36 are perfect crystal, which the lower and the upper lead continue.", "cell_A": [[7.6171, 0.0, 0.0], [1.9043, 9.8949, 0.0], [0.0, 0.0, 47.0]], "atoms_A": [["Si", 7.617, 4.398, 11.164], ["Si", 5.713, 7.696, 11.164], ["Si", 1.904, 1.099, 11.164], ["Si", 3.809, 4.398, 11.164], ["Si", 1.904, 7.696, 11.164], ["Si", 5.713, 1.099, 11.164], ["Ni", 7.617, 2.199, 10.387], ["Ni", 5.713, 5.497, 10.387], ["Ni", 3.809, 8.795, 10.387], ["Ni", 3.809, 2.199, 10.387], ["Ni", 1.904, 5.497, 10.387], ["Ni", 7.617, 8.795, 10.387], ["Si", 1.904, 3.298, 9.61], ["Si", 7.617, 6.597, 9.61], ["Si", 3.809, 0.0, 9.61], ["Si", 5.713, 3.298, 9.61], ["Si", 3.809, 6.597, 9.61], ["Si", 0.0, 0.0, 9.61], ["Si", 5.713, 5.497, 8.055], ["Si", 3.809, 8.795, 8.055], ["Si", 7.617, 2.199, 8.055], ["Si", 1.904, 5.497, 8.055], ["Si", 7.617, 8.795, 8.055], ["Si", 3.809, 2.199, 8.055], ["Ni", 5.713, 3.298, 7.277], ["Ni", 3.809, 6.597, 7.277], ["Ni", 0.0, 0.0, 7.277], ["Ni", 1.904, 3.298, 7.277], ["Ni", 7.617, 6.597, 7.277], ["Ni", 3.809, 0.0, 7.277], ["Si", 7.617, 4.398, 6.5], ["Si", 5.713, 7.696, 6.5], ["Si", 1.904, 1.099, 6.5], ["Si", 3.809, 4.398, 6.5], ["Si", 1.904, 7.696, 6.5], ["Si", 5.713, 1.099, 6.5], ["Si", 8.992, 7.929, 35.622], ["Si", 3.279, 4.631, 35.622], ["Si", 5.184, 1.332, 35.622], ["Si", 5.184, 7.929, 35.622], ["Si", 7.088, 4.631, 35.622], ["Si", 1.375, 1.332, 35.622], ["Ni", 3.279, 9.028, 36.4], ["Ni", 5.184, 5.73, 36.4], ["Ni", 7.088, 2.432, 36.4], ["Ni", 7.088, 9.028, 36.4], ["Ni", 1.375, 5.73, 36.4], ["Ni", 3.279, 2.432, 36.4], ["Si", 3.279, 6.83, 37.177], ["Si", 5.184, 3.531, 37.177], ["Si", 7.088, 0.233, 37.177], ["Si", 7.088, 6.83, 37.177], ["Si", 1.375, 3.531, 37.177], ["Si", 3.279, 0.233, 37.177], ["Si", 7.088, 9.028, 38.732], ["Si", 1.375, 5.73, 38.732], ["Si", 3.279, 2.432, 38.732], ["Si", 3.279, 9.028, 38.732], ["Si", 5.184, 5.73, 38.732], ["Si", 7.088, 2.432, 38.732], ["Ni", 7.088, 0.233, 39.51], ["Ni", 3.279, 6.83, 39.51], ["Ni", 5.184, 3.531, 39.51], ["Ni", 3.279, 0.233, 39.51], ["Ni", 7.088, 6.83, 39.51], ["Ni", 1.375, 3.531, 39.51], ["Si", 8.992, 7.929, 40.287], ["Si", 3.279, 4.631, 40.287], ["Si", 5.184, 1.332, 40.287], ["Si", 5.184, 7.929, 40.287], ["Si", 7.088, 4.631, 40.287], ["Si", 1.375, 1.332, 40.287], ["Si", 3.923, 2.31, 17.496], ["Si", 1.892, 5.501, 17.408], ["Si", 7.628, 8.738, 17.269], ["Si", 7.561, 2.25, 17.273], ["Si", 5.686, 5.514, 17.384], ["Si", 3.798, 8.735, 17.56], ["Ni", 5.683, 9.883, 16.609], ["Ni", 1.931, 3.293, 16.564], ["Ni", 7.613, 6.576, 16.521], ["Ni", 1.935, 9.884, 16.577], ["Ni", 5.687, 3.338, 16.555], ["Ni", 3.786, 6.639, 16.578], ["Si", 5.7, 1.111, 15.872], ["Si", 3.791, 4.433, 15.857], ["Si", 1.905, 7.692, 15.824], ["Si", 1.914, 1.107, 15.802], ["Si", 7.627, 4.391, 15.841], ["Si", 5.698, 7.677, 15.822], ["Si", 1.917, 3.303, 14.285], ["Si", 7.617, 6.583, 14.251], ["Si", 5.709, 9.883, 14.311], ["Si", 5.713, 3.3, 14.278], ["Si", 3.799, 6.608, 14.287], ["Si", 1.918, 9.883, 14.29], ["Ni", 1.917, 1.098, 13.481], ["Ni", 7.624, 4.377, 13.483], ["Ni", 5.711, 7.691, 13.483], ["Ni", 5.718, 1.085, 13.51], ["Ni", 3.814, 4.41, 13.493], ["Ni", 1.902, 7.693, 13.474], ["Si", 3.821, 2.202, 12.726], ["Si", 1.906, 5.494, 12.717], ["Si", 7.617, 8.791, 12.714], ["Si", 7.62, 2.186, 12.723], ["Si", 5.72, 5.49, 12.72], ["Si", 3.81, 8.792, 12.718], ["Si", 5.192, 5.857, 29.509], ["Si", 7.013, 2.476, 29.489], ["Si", 3.284, 9.087, 29.366], ["Si", 1.457, 5.884, 29.266], ["Si", 3.288, 2.404, 29.137], ["Si", 7.026, 9.103, 29.479], ["Ni", 7.122, 6.873, 30.185], ["Ni", 1.44, 3.586, 30.089], ["Ni", 3.248, 0.288, 30.198], ["Ni", 3.301, 6.876, 30.275], ["Ni", 5.11, 3.582, 30.142], ["Ni", 7.063, 0.221, 30.218], ["Si", 7.109, 4.638, 30.902], ["Si", 1.361, 1.379, 30.923], ["Si", 5.193, 7.986, 30.991], ["Si", 3.261, 4.663, 30.969], ["Si", 5.152, 1.373, 30.902], ["Si", 9.011, 7.94, 30.979], ["Si", 3.278, 6.832, 32.539], ["Si", 5.153, 3.551, 32.459], ["Si", 7.084, 0.232, 32.504], ["Si", 7.107, 6.839, 32.489], ["Si", 1.393, 3.544, 32.429], ["Si", 3.265, 0.255, 32.494], ["Ni", 5.199, 7.935, 33.312], ["Ni", 7.087, 4.62, 33.257], ["Ni", 1.367, 1.345, 33.292], ["Ni", 8.995, 7.928, 33.328], ["Ni", 3.273, 4.633, 33.328], ["Ni", 5.181, 1.344, 33.269], ["Si", 5.191, 5.727, 34.066], ["Si", 7.083, 2.436, 34.062], ["Si", 3.283, 9.038, 34.066], ["Si", 1.366, 5.725, 34.071], ["Si", 3.278, 2.437, 34.067], ["Si", 7.096, 9.043, 34.066], ["Ta", 5.888, 2.832, 23.554], ["N", 6.905, 9.314, 22.944], ["N", 1.61, 2.567, 20.428], ["Ta", 3.164, 3.482, 25.487], ["Ta", 1.841, 6.602, 25.458], ["N", 5.5, 3.46, 25.576], ["N", 3.261, 2.058, 27.312], ["Ta", 7.716, 5.841, 23.14], ["N", 3.865, 4.528, 19.818], ["Ta", 7.043, 8.298, 24.764], ["N", 1.547, 2.242, 25.28], ["N", 4.243, 9.132, 22.602], ["N", 7.301, 6.135, 25.262], ["Ta", 9.012, 9.185, 27.418], ["Ta", 4.952, 9.575, 27.308], ["Ta", 3.628, 2.741, 21.083], ["Ta", 7.233, 6.69, 19.319], ["N", 7.138, 1.201, 26.778], ["N", 1.472, 6.764, 27.6], ["Ta", 3.984, 6.539, 19.33], ["N", 2.909, 8.766, 26.164], ["Ta", 5.189, 1.313, 26.19], ["Ta", 0.291, 0.911, 24.83], ["N", 4.247, 6.584, 21.474], ["N", 6.962, 9.385, 27.71], ["N", 1.808, 5.698, 21.928], ["N", 3.554, 6.699, 24.161], ["N", 6.096, 0.798, 19.504], ["N", 7.341, 4.597, 19.718], ["Ta", 2.628, 7.676, 22.363], ["N", 6.982, 6.586, 21.413], ["N", 1.799, 6.974, 19.581], ["N", 7.373, 1.521, 22.966], ["N", 7.409, 4.458, 27.459], ["N", 3.701, 5.156, 26.607], ["Ta", 6.202, 9.808, 19.274], ["Ta", 1.773, 4.779, 20.14], ["Ta", 1.023, 2.51, 27.437], ["Ta", 7.81, 3.975, 25.452], ["Ta", 3.623, 7.01, 27.592], ["Ta", 5.625, 4.943, 21.013], ["Ta", 7.247, 2.543, 19.808], ["Ta", 1.215, 0.867, 21.708], ["N", 3.567, 2.965, 23.267], ["N", 3.764, 0.002, 25.321], ["N", 5.565, 7.913, 19.508], ["Ta", 5.886, 0.683, 21.606], ["Ta", 6.968, 6.487, 27.435], ["N", 1.766, 4.784, 24.446], ["Ta", 9.345, 9.017, 19.39], ["N", 5.667, 4.965, 23.176], ["Ta", 1.927, 1.231, 18.579], ["Ta", 3.58, 0.921, 23.456], ["Ta", 3.5, 4.94, 22.986], ["N", 9.37, 9.158, 21.4], ["N", 5.729, 2.821, 21.257], ["N", 8.741, 7.628, 23.792], ["Ta", 5.786, 8.196, 21.643], ["Ta", 4.159, 8.578, 24.617], ["Ta", 5.196, 5.745, 25.156], ["Ta", 5.419, 4.094, 27.519], ["N", 5.342, 7.527, 26.41]]}, "run_times": ["r²SCAN relaxation of a bulk crystal, in our DFT code (3 atoms): 10 s on 16 vCPUs (AMD EPYC).", "r²SCAN relaxation of the bulk crystals on their common plane lattice, in our DFT code (3 atoms): 23 s on 16 vCPUs (Intel Xeon).", "melting and quenching of the film with the learned potentials PET-MAD-XS and PET-MAD (206 atoms): 1,604 s on 16 vCPUs (AMD EPYC).", "r²SCAN relaxation of the stack, in our DFT code, 3 runs (206 atoms): 1,215 to 2,220 s each on 32 vCPUs (AMD EPYC, Intel Xeon).", "r²SCAN single point, in our DFT code, 15 runs (134 to 206 atoms): 92 to 329 s each on one H100.", "search for the weakest rigid cut with the learned potentials PET-MAD-XS and PET-MAD, 3 runs (206 atoms): 136 to 206 s each on 16 vCPUs (AMD EPYC, Intel Xeon).", "r²SCAN single point, in our DFT code, 12 runs (54 to 72 atoms): 409 to 1,942 s each on 16 vCPUs (AMD EPYC, Intel Xeon).", "r²SCAN relaxation of one of the parted halves, in our DFT code, 3 runs (152 atoms): 27 to 33 s each on one H100.", "PBEsol relaxation of a bulk crystal, in our DFT code (3 atoms): 7 s on 16 vCPUs (AMD EPYC).", "PBEsol single point, in our DFT code, 5 runs (134 to 206 atoms): 54 to 72 s each on one H100.", "RPBE relaxation of a bulk crystal, in our DFT code (3 atoms): 9 s on 16 vCPUs (AMD EPYC).", "RPBE single point, in our DFT code, 5 runs (134 to 206 atoms): 57 to 93 s each on one H100.", "r²SCAN relaxation of one of the parted halves, in our DFT code, 3 runs (54 atoms): 80 to 154 s each on 16 vCPUs (AMD EPYC, Intel Xeon).", "PBEsol single point, in our DFT code, 4 runs (54 to 72 atoms): 224 to 906 s each on 16 vCPUs (AMD EPYC, Intel Xeon).", "RPBE single point, in our DFT code, 4 runs (54 to 72 atoms): 344 to 835 s each on 16 vCPUs (AMD EPYC, Intel Xeon).", "r²SCAN transmission in our DFT code, 3 runs (314 atoms): 123 to 156 s each on one H100.", "PBEsol transmission in our DFT code, 2 runs (314 atoms): 106 to 406 s each on one H100.", "LAK transmission in our DFT code (314 atoms): 140 s on one H100."]}